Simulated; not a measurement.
{"formula": "RbMnF4", "space_group": "P2_1/c", "property": "electric field gradients and quadrupole couplings", "method": {"name": "r²SCAN+U (U = 1.7 eV on Mn)", "program": "dft", "known_error": "In our tests on 74 crystals, none a known magnet or with a U, 83 quadrupole couplings lay typically 10% from the measured ones, but small ones can be far off, and in four salts with nearly degenerate d orbitals Fe's Mössbauer splittings were mostly 1.6 to 3 times too large."}, "notes": ["The gradients are for atoms at rest. Vzz is the tensor's principal value of largest size. A coupling is the size of eQVzz/h, for the isotope's tabulated quadrupole moment Q (Stone, IAEA, INDC(NDS)-0833, 2021). A site's number counts its element's sites in the structure's order.", "The gradients are those of the magnetic state, whose order, uneven filling of the orbitals or slight distortion can give a site a gradient or an asymmetry that the structure's symmetry forbids. Where it makes a site's atoms differ, the largest is given. An NQR line leaves out the hyperfine field of that order, which would split it.", "The remaining notes are on the crystal's structure and ground state.", "In our tests on five chlorides and bromides, the gap in r²SCAN with a U was up to 1.5 eV too narrow. We have tested no fluoride, whose gap may be several eV too narrow.", "r²SCAN+U can choose the wrong magnetic order, or give one to a crystal that really has none."], "caution": "Some of these results are doubtful; see the notes after them.", "structure": {"cell": {"a": 6.018, "b": 7.799, "c": 7.845, "beta": 90.85}, "sites": [["Rb", "4e", 0.4819, 0.2051, 0.247], ["Mn", "2a", 0, 0, 0], ["Mn", "2c", 0, 0, 0.5], ["F", "4e", 0.08, 0.515, 0.2329], ["F", "4e", 0.0997, 0.2305, 0.0014], ["F", "4e", 0.2857, 0.5533, 0.9473], ["F", "4e", 0.2848, 0.5668, 0.5461]], "relaxed_in": "r²SCAN+U (U = 1.7 eV on Mn)", "starting_structure": "a measured one from the Crystallography Open Database"}, "values": {"sites": {"Rb": {"Vzz_1e21_V_per_m2": 3.88, "asymmetry": 0.7, "isotope": "87Rb", "quadrupole_coupling_size_MHz": 12.5, "highest_NQR_line_MHz": 6.75}, "Mn1": {"Vzz_1e21_V_per_m2": -2.28, "asymmetry": 0.68, "Vzz_axis": "at 88° to its shortest bond (to F)", "isotope": "55Mn", "quadrupole_coupling_size_MHz": 18.2, "highest_NQR_line_MHz": 5.08}, "Mn2": {"Vzz_1e21_V_per_m2": 1.78, "asymmetry": 0.86, "Vzz_axis": "towards a neighbouring F", "isotope": "55Mn", "quadrupole_coupling_size_MHz": 14.2, "highest_NQR_line_MHz": 3.84}, "F1": {"Vzz_1e21_V_per_m2": 11.4, "asymmetry": 0.06}, "F2": {"Vzz_1e21_V_per_m2": 11.1, "asymmetry": 0.06}, "F3": {"Vzz_1e21_V_per_m2": 10.4, "asymmetry": 0.1}, "F4": {"Vzz_1e21_V_per_m2": 10.5, "asymmetry": 0.14}}}, "ground_state": {"method": "r²SCAN+U", "program": "dft", "energy_above_hull_meV_per_atom": 0, "magnetic_order": "ferromagnetic", "kind_of_order_is_decided_in_this_method": false}, "notes_on_the_results": {"notes": ["By Löwdin's projections, Mn1's d orbitals hold 4.87 electrons, and dxy + dx²−y² − (dxz + dyz)/2 − dz² is −0.45, with z along the axis of Vzz; Mn2's d orbitals hold 4.87 electrons, and dxy + dx²−y² − (dxz + dyz)/2 − dz² is +0.16, with z along the axis of Vzz. These counts move charge from anions to cations, so they compare only between sites with like neighbours, and to about 0.03 electron. A positive imbalance makes Vzz more positive, but uneven p orbitals, which aren't counted, often outweigh it.", "Where the asymmetry is near 1, Vzz's sign and axis say little.", "The remaining notes are on the crystal's structure and ground state.", "The magnetic order is undecided, since the lowest states are too close to rank with confidence.", "The electrons with a U may settle in several states, and this is the lowest that a search found in this cell."]}, "run_times": {"this_property": ["r²SCAN+U single point with electric field gradients (24 atoms, 128 k-points, spin-polarised): 51 s on 16 vCPUs (AMD EPYC).", "r²SCAN+U single point (24 atoms, 128 k-points, spin-polarised): 69 s on 16 vCPUs (AMD EPYC).", "Together these used 32 vCPU-minutes."]}}